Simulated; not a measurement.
{"formula": "Sc9In2Ga", "space_group": "P4/mmm", "property": "magnetic ground state among collinear orders", "method": {"name": "r²SCAN", "program": "dft", "known_error": "On metals with no moment on V to Ni or in an f shell in our tests, it told rightly whether a magnet has a net moment or is an antiferromagnet in 4 of 7, gave moments to 7 of 18 that have no magnetic order, and made weak magnets' moments several times too large. Its competing phases and elements may have used any of our builds. Put on one zero, their energies agreed within 0.13 meV per atom in nine of ten, but about one magnetic run in fifty ended in another state."}, "notes": ["The moments are spins alone, and a site's is that within a sphere whose radius is about 0.4 of its atom's shortest bond.", "A label such as Sc1 counts that element's sites, in the structure's order.", "The polarisation is averaged over about 0.1 eV.", "r²SCAN can give a metal moments that are too large, or that the real one lacks, and can choose the wrong order."], "caution": "Some of these results are doubtful; see the notes after them.", "values": {"magnetic_order": "ferromagnetic", "kind_of_order_is_decided_in_this_method": true, "net_moment_μB_per_formula_unit": 5.68, "magnetisation_T": 0.25, "site_moments_μB": {"Sc1": 0.54, "Sc2": 0.48, "Sc3": 0.44, "Sc4": 0.46, "In": -0.07, "Ga": -0.09}, "spin_polarisation_at_fermi_level_percent": 71, "list_of_orders": [{"order": "parallel spins", "energy_meV_per_magnetic_atom": 0}, {"order": "spins opposed in all of the Sc1–Sc3 pairs at 4.44 Å (0.5 μB on only 5/9 of the Sc)", "energy_meV_per_magnetic_atom": 16.1}, {"order": "spins opposed in 1/4 of the Sc1–Sc4 pairs at 3.11 Å and none of the Sc1–Sc3 pairs at 4.44 Å (0.2 to 0.6 μB on Sc)", "energy_meV_per_magnetic_atom": 17.2}]}, "structure": {"cell": {"a": 4.482, "c": 13.439}, "sites": [["Sc", "1a", 0, 0, 0], ["Sc", "2e", 0, 0.5, 0.5], ["Sc", "2g", 0, 0, 0.3304], ["Sc", "4i", 0, 0.5, 0.1602], ["In", "2h", 0.5, 0.5, 0.3308], ["Ga", "1c", 0.5, 0.5, 0]], "relaxed_in": "r²SCAN", "starting_structure": "a calculated one from the Alexandria database"}, "ground_state": {"method": "r²SCAN", "program": "dft", "energy_above_hull_meV_per_atom": 32}, "notes_on_the_results": {"notes": ["By their coarse meshes of k-points, the list's energies can be several meV off.", "This is the lowest state found from 21 collinear starts. The list's distances and energies, per Sc, are from rougher runs with fewer k-points, on the structure relaxed from parallel spins. With the two compared states relaxed and with the full k-points, the best other state (spins opposed in 1/4 of the Sc1–Sc4 pairs at 3.11 Å and none of Sc1–Sc3 at 4.44 Å) lies 10.9 meV per Sc higher. The list leaves out the state without moments, which lies at +60."]}}